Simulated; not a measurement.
{"series": "on amorphous SiO₂ with 4.1 OH per nm²: first WL₆ binds at O–H and loses L as HL; and in this step the grafted group loses L as HL to another O–H", "what_changes": "the ligand L", "about": "These values are gathered from the members' own records, and the series may have further members that aren't given here. A pair of members is compared in the methods that have both. The methods disagree on it if two put it in opposite orders, each by more than any stated margin, and it's otherwise too close to tell if one is within that margin. Signs are counted likewise. A percentage is null where the mean size is within the margin. Agreement between methods doesn't show that they're right.", "quantities": [{"quantity": "the barrier from the lowest earlier minimum on the surface to the saddle, in eV", "methods_and_checks": ["Plane-wave PAW DFT on slabs in the DFT code, with no zero-point terms. A learned potential proposed the structures, r²SCAN+rVV10 converged them, and any other method is a single point on those. This sort of step missed our check against measurements. Against 4 measured apparent activation energies, of silanes with silica's OH and of water with Al–CH₃, with zero-point terms added, r²SCAN+rVV10 was off by 0.27 eV on average (31% of their mean size), and too low in 2. On the same structures the error was 0.26 eV (30%) in HSE06-D3(BJ), 0.28 eV (33%) in rev-vdW-DF2, 0.48 eV (56%) in RPBE. Of 5 differences over 0.3 eV between those cases, r²SCAN+rVV10 had the right sign in 3, and was off by 0.45 eV (55%) on average. One reference was measured in supercritical CO₂, and one is our slope through two measured rates. No barrier of a metal precursor, or on a nitride, was checked. As a rough test of energies, one molecule's ligand exchanges in r²SCAN+rVV10 released this share of a whole cycle's measured heat, which includes the film's condensation: 72% for Al₂O₃. RPBE has no dispersion term, so can put a state that dispersion binds, as it does a large adsorbed molecule, far too high. The methods' agreement is therefore also counted without it."], "members": [{"member": "Cl", "note": "Its own record lists a doubt. Its step draws two distant sites together, and its energies may be far lower at a closer pair. Its first exchange was kept to paired silanols, and so may be at another site than that exchange's own record has. It lies at whichever site of one amorphous patch its own search chose, so a difference from another member can be that of their sites.", "r²SCAN+rVV10": 1.86, "HSE06-D3(BJ)": 1.94, "rev-vdW-DF2": 1.75, "RPBE": 1.98, "ωB97M-V": 1.89}, {"member": "F", "note": "Its first exchange was kept to paired silanols, and so may be at another site than that exchange's own record has. It lies at whichever site of one amorphous patch its own search chose, so a difference from another member can be that of their sites.", "r²SCAN+rVV10": 0.9, "HSE06-D3(BJ)": 1.08, "rev-vdW-DF2": 1.01, "RPBE": 1.49, "ωB97M-V": 1.01}], "agreement": {"margin": 0.03, "all methods but RPBE": {"on_each_member's_sign": {"agree": 2, "disagree": 0}, "on_each_pair's_order": {"agree": 1, "disagree": 0}}, "all methods": {"on_each_member's_sign": {"agree": 2, "disagree": 0}, "on_each_pair's_order": {"agree": 1, "disagree": 0}}, "HSE06-D3(BJ) against r²SCAN+rVV10": {"on_each_member's_sign": {"agree": 2, "disagree": 0}, "on_each_pair's_order": {"agree": 1, "disagree": 0}, "mean_difference": 0.13, "mean_absolute_difference_as_percent_of_the_mean_size": 9.4, "mean_absolute_difference_in_changes_between_members_as_percent_of_their_mean_size": 10.4}, "rev-vdW-DF2 against r²SCAN+rVV10": {"on_each_member's_sign": {"agree": 2, "disagree": 0}, "on_each_pair's_order": {"agree": 1, "disagree": 0}, "mean_difference": 0.0, "mean_absolute_difference_as_percent_of_the_mean_size": 8.0, "mean_absolute_difference_in_changes_between_members_as_percent_of_their_mean_size": 22.9}, "ωB97M-V against r²SCAN+rVV10": {"on_each_member's_sign": {"agree": 2, "disagree": 0}, "on_each_pair's_order": {"agree": 1, "disagree": 0}, "mean_difference": 0.07, "mean_absolute_difference_as_percent_of_the_mean_size": 5.1, "mean_absolute_difference_in_changes_between_members_as_percent_of_their_mean_size": 8.3}, "RPBE against r²SCAN+rVV10": {"on_each_member's_sign": {"agree": 2, "disagree": 0}, "on_each_pair's_order": {"agree": 1, "disagree": 0}, "mean_difference": 0.355, "mean_absolute_difference_as_percent_of_the_mean_size": 25.7, "mean_absolute_difference_in_changes_between_members_as_percent_of_their_mean_size": 49.0}}}, {"quantity": "the largest rise on the whole way from the reactants to the products, any desorption included, in eV", "methods_and_checks": ["Plane-wave PAW DFT on slabs in the DFT code, with no zero-point terms. A learned potential proposed the structures, r²SCAN+rVV10 converged them, and any other method is a single point on those. This sort of step missed our check against measurements. Against 4 measured apparent activation energies, of silanes with silica's OH and of water with Al–CH₃, with zero-point terms added, r²SCAN+rVV10 was off by 0.27 eV on average (31% of their mean size), and too low in 2. On the same structures the error was 0.26 eV (30%) in HSE06-D3(BJ), 0.28 eV (33%) in rev-vdW-DF2, 0.48 eV (56%) in RPBE. Of 5 differences over 0.3 eV between those cases, r²SCAN+rVV10 had the right sign in 3, and was off by 0.45 eV (55%) on average. One reference was measured in supercritical CO₂, and one is our slope through two measured rates. No barrier of a metal precursor, or on a nitride, was checked. As a rough test of energies, one molecule's ligand exchanges in r²SCAN+rVV10 released this share of a whole cycle's measured heat, which includes the film's condensation: 72% for Al₂O₃. RPBE has no dispersion term, so can put a state that dispersion binds, as it does a large adsorbed molecule, far too high. The methods' agreement is therefore also counted without it."], "members": [{"member": "Cl", "note": "Its own record lists a doubt. Its step draws two distant sites together, and its energies may be far lower at a closer pair. Its first exchange was kept to paired silanols, and so may be at another site than that exchange's own record has. It lies at whichever site of one amorphous patch its own search chose, so a difference from another member can be that of their sites.", "r²SCAN+rVV10": 1.86, "HSE06-D3(BJ)": 1.94, "rev-vdW-DF2": 1.75, "RPBE": 1.98, "ωB97M-V": 1.89}, {"member": "F", "note": "Its first exchange was kept to paired silanols, and so may be at another site than that exchange's own record has. It lies at whichever site of one amorphous patch its own search chose, so a difference from another member can be that of their sites.", "r²SCAN+rVV10": 0.9, "HSE06-D3(BJ)": 1.08, "rev-vdW-DF2": 1.01, "RPBE": 1.49, "ωB97M-V": 1.01}], "agreement": {"margin": 0.03, "all methods but RPBE": {"on_each_member's_sign": {"agree": 2, "disagree": 0}, "on_each_pair's_order": {"agree": 1, "disagree": 0}}, "all methods": {"on_each_member's_sign": {"agree": 2, "disagree": 0}, "on_each_pair's_order": {"agree": 1, "disagree": 0}}, "HSE06-D3(BJ) against r²SCAN+rVV10": {"on_each_member's_sign": {"agree": 2, "disagree": 0}, "on_each_pair's_order": {"agree": 1, "disagree": 0}, "mean_difference": 0.13, "mean_absolute_difference_as_percent_of_the_mean_size": 9.4, "mean_absolute_difference_in_changes_between_members_as_percent_of_their_mean_size": 10.4}, "rev-vdW-DF2 against r²SCAN+rVV10": {"on_each_member's_sign": {"agree": 2, "disagree": 0}, "on_each_pair's_order": {"agree": 1, "disagree": 0}, "mean_difference": 0.0, "mean_absolute_difference_as_percent_of_the_mean_size": 8.0, "mean_absolute_difference_in_changes_between_members_as_percent_of_their_mean_size": 22.9}, "ωB97M-V against r²SCAN+rVV10": {"on_each_member's_sign": {"agree": 2, "disagree": 0}, "on_each_pair's_order": {"agree": 1, "disagree": 0}, "mean_difference": 0.07, "mean_absolute_difference_as_percent_of_the_mean_size": 5.1, "mean_absolute_difference_in_changes_between_members_as_percent_of_their_mean_size": 8.3}, "RPBE against r²SCAN+rVV10": {"on_each_member's_sign": {"agree": 2, "disagree": 0}, "on_each_pair's_order": {"agree": 1, "disagree": 0}, "mean_difference": 0.355, "mean_absolute_difference_as_percent_of_the_mean_size": 25.7, "mean_absolute_difference_in_changes_between_members_as_percent_of_their_mean_size": 49.0}}}, {"quantity": "the reaction energy, in eV", "methods_and_checks": ["Plane-wave PAW DFT on slabs in the DFT code, with no zero-point terms. A learned potential proposed the structures, r²SCAN+rVV10 converged them, and any other method is a single point on those. This sort of step missed our check against measurements. Against 4 measured apparent activation energies, of silanes with silica's OH and of water with Al–CH₃, with zero-point terms added, r²SCAN+rVV10 was off by 0.27 eV on average (31% of their mean size), and too low in 2. On the same structures the error was 0.26 eV (30%) in HSE06-D3(BJ), 0.28 eV (33%) in rev-vdW-DF2, 0.48 eV (56%) in RPBE. Of 5 differences over 0.3 eV between those cases, r²SCAN+rVV10 had the right sign in 3, and was off by 0.45 eV (55%) on average. One reference was measured in supercritical CO₂, and one is our slope through two measured rates. No barrier of a metal precursor, or on a nitride, was checked. As a rough test of energies, one molecule's ligand exchanges in r²SCAN+rVV10 released this share of a whole cycle's measured heat, which includes the film's condensation: 72% for Al₂O₃. RPBE has no dispersion term, so can put a state that dispersion binds, as it does a large adsorbed molecule, far too high. The methods' agreement is therefore also counted without it."], "members": [{"member": "Cl", "note": "Its own record lists a doubt. Its step draws two distant sites together, and its energies may be far lower at a closer pair. Its first exchange was kept to paired silanols, and so may be at another site than that exchange's own record has. It lies at whichever site of one amorphous patch its own search chose, so a difference from another member can be that of their sites.", "r²SCAN+rVV10": 0.8, "HSE06-D3(BJ)": 0.83, "rev-vdW-DF2": 0.72, "RPBE": 0.46, "ωB97M-V": 0.69}, {"member": "F", "note": "In RPBE another of its products lies lower. Its first exchange was kept to paired silanols, and so may be at another site than that exchange's own record has. It lies at whichever site of one amorphous patch its own search chose, so a difference from another member can be that of their sites.", "r²SCAN+rVV10": 0.72, "HSE06-D3(BJ)": 0.75, "rev-vdW-DF2": 0.7, "RPBE": 0.9, "ωB97M-V": 0.69}], "agreement": {"margin": 0.03, "all methods but RPBE": {"on_each_member's_sign": {"agree": 2, "disagree": 0}, "on_each_pair's_order": {"agree": 0, "disagree": 0, "too_close_to_tell": 1}}, "all methods": {"on_each_member's_sign": {"agree": 2, "disagree": 0}, "on_each_pair's_order": {"agree": 0, "disagree": 1}}, "HSE06-D3(BJ) against r²SCAN+rVV10": {"on_each_member's_sign": {"agree": 2, "disagree": 0}, "on_each_pair's_order": {"agree": 1, "disagree": 0}, "mean_difference": 0.03, "mean_absolute_difference_as_percent_of_the_mean_size": 3.9, "mean_absolute_difference_in_changes_between_members_as_percent_of_their_mean_size": 0.0}, "rev-vdW-DF2 against r²SCAN+rVV10": {"on_each_member's_sign": {"agree": 2, "disagree": 0}, "on_each_pair's_order": {"agree": 0, "disagree": 0, "too_close_to_tell": 1}, "mean_difference": -0.05, "mean_absolute_difference_as_percent_of_the_mean_size": 6.6, "mean_absolute_difference_in_changes_between_members_as_percent_of_their_mean_size": 75.0}, "ωB97M-V against r²SCAN+rVV10": {"on_each_member's_sign": {"agree": 2, "disagree": 0}, "on_each_pair's_order": {"agree": 0, "disagree": 0, "too_close_to_tell": 1}, "mean_difference": -0.07, "mean_absolute_difference_as_percent_of_the_mean_size": 9.2, "mean_absolute_difference_in_changes_between_members_as_percent_of_their_mean_size": 100.0}, "RPBE against r²SCAN+rVV10": {"on_each_member's_sign": {"agree": 2, "disagree": 0}, "on_each_pair's_order": {"agree": 0, "disagree": 1}, "mean_difference": -0.08, "mean_absolute_difference_as_percent_of_the_mean_size": 34.2, "mean_absolute_difference_in_changes_between_members_as_percent_of_their_mean_size": 650.0}}}]}